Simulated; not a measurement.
{"formula": "CuZn2Ga", "space_group": "Pmmn", "property": "optical response and colour of a metal", "method": {"name": "r²SCAN", "program": "dft", "known_error": "In our tests on 21 metals, its reflectance near 633 nm missed the measured one by 4 percentage points in the median, but by 19 to 28 in copper, TiN and AuAl₂, and in an earlier test by 38 in VN."}, "notes": ["The spectrum is that of independent particles, without local fields or spin–orbit coupling. The free electrons' damping isn't calculated, but taken as 0.1 eV. The transitions between bands are smeared by 0.1 eV, and their lifetimes, which would smooth peaks and dips, are left out.", "A reflectance is a flat surface's at normal incidence, and the colour is that of its mirror reflection in daylight. They and ε are means over polarisations. The film is free-standing and has that mean ε, and the sunlight is AM1.5G. The sphere is far smaller than the wavelength, and a value for a range is a mean over photon energy.", "r²SCAN puts the filled d bands of Cu too high, so any transitions from them begin too low, in a true metal by some tenths of an eV.", "The lowest plasmon is taken as the first energy at which ε₁ rises through zero with an ε₂ under 2, or under 5 if that zero is sharp. The strongest peak of energy loss can lie far higher. Over 8 eV ε₁ often grazes zero, so the plasmon can be many eV wide, and another zero could have counted. Its energy hasn't been tested against measurement."], "values": {"unscreened_plasma_energy_of_free_electrons_eV": 7.56, "least_unscreened_plasma_energy_over_polarisations_eV": 6.76, "polarisation_of_plasmon_and_onset": "along c", "lowest_plasmon_eV": 13.67, "interband_onset_eV": null, "reflectance_percent": {"450 nm": 79, "550 nm": 73, "633 nm": 72, "650 nm": 72}, "permittivity_at_633_nm": {"ε1": -15, "ε2": 37}, "interband_ε2": {"0.5 eV": 96, "0.75 eV": 61, "1 eV": 44, "1.25 eV": 39, "1.5 eV": 35, "2 eV": 36, "3 eV": 14, "5 eV": 4.4}, "plasmonic_quality_−ε1/ε2_at_633_nm": 0.42, "colour_CIELAB": {"L*": 89, "a*": 1, "b*": -4, "C*": 4}, "sunlight_absorbed_by_an_opaque_piece_percent": 24, "daylight_through_a_10_nm_film_percent": 10, "width_of_hyperbolic_range_eV": 0.0, "absorption_of_a_small_sphere_in_water_um2_per_um3": {"400 to 700 nm": 6.5, "700 to 1350 nm": 2.9}, "mean_interband_ε2_from_800_to_2500_nm": 51}, "structure": {"origin_choice": 2, "cell": {"a": 4.171, "b": 5.252, "c": 5.099}, "sites": [["Cu", "2a", 0.25, 0.25, 0.2091], ["Zn", "4e", 0.25, 0.0041, 0.665], ["Ga", "2b", 0.25, 0.75, 0.1282]], "relaxed_in": "r²SCAN", "starting_structure": "a calculated one from the Alexandria database"}, "ground_state": {"method": "r²SCAN", "program": "dft", "energy_above_hull_meV_per_atom": 80, "magnetic_order": "none"}, "notes_on_the_results": {"notes": ["The free electrons' plasma energy is 7.56 eV (7.8 along a, 6.8 along b and 8.1 along c). The plasmon is given for light polarised along c, where the crystal conducts best. With the transitions between bands, the lowest plasmon lies at 13.67 eV, where that polarisation's ε₁ rises through zero and ε₂, with the free electrons' part, is 0.67.", "For light polarised along c, the ε₂ of the transitions between bands is already over 1 at 0.3 eV, the lowest energy that is looked at, so no onset is given. A clear window, in which it stays under 1 just above the plasmon, is looked for only where the plasmon lies under 5 eV.", "At 633 nm, by axis, ε is −16 + 36i along a, −0.35 + 45i along b and −30 + 30i along c. Depending on the polarisation, it reflects 71% along a, 66% along b and 79% along c, a contrast of 14 points by the unrounded values.", "The absorption of a small sphere of it in water has no strong, clear peak between 0.5 and 5 eV, but rises to 81 μm² per μm³ by 5 eV. The sphere's plasmon needs ε₁ near −3.5 and a small ε₂.", "From 1.38 eV to 1.94 eV, ε₁ is negative for one polarisation and positive for another. But to count as hyperbolic it has to be larger in size than ε₂ in both, and no such range is 0.05 eV wide. Within that stretch it comes nearest at 1.56 eV, where ε is −12 + 39i along a, 9.0 + 33i along b and −42 + 38i along c.", "The remaining notes are on the crystal's structure and ground state.", "The crystal's relaxation began in space group P2_1/m with 8 atoms in the primitive cell, and ended within 0.03 Å of the higher symmetry of space group Pmmn."]}, "run_times": {"this_property": ["r²SCAN single point with independent-particle optics (8 atoms, 504 k-points, 252-point k-mesh for the optics, 94 bands, k·p interpolation between the k-points): 1.9 min on 4 vCPUs (AMD EPYC)."]}}